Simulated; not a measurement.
{"formula": "Pb5O4(SO4)", "space_group": "P2_1/c", "property": "point defect", "of": {"defect": "interstitial Pb"}, "method": {"name": "HSE06 supercell at one k-point, with the atoms held where r²SCAN left them after a search in PBEsol, and corrected for its size", "program": "VASP 6.6.1, with our DFT code for the band gap and the permittivities, and pydefect 0.10.1 for the correction"}, "notes": ["Charges from +4 to 0 were calculated, in a supercell of 112 atoms whose images lie 13.6 Å apart. There, at one mean-value k-point, away from Γ, VASP relaxed 13 defect structures with PBEsol, and then, with r²SCAN, the best at each charge that the defect held. A relaxation stops, often at its first step in the second functional, once it is predicted to gain under 4 meV more in the first or 8 meV in the second, and that gain is counted. One that runs out of steps may have up to 50 meV left. The size correction (after Kumagai and Oba) uses a static permittivity of 14 to 22 by axis.", "Only its likeliest places were calculated, so a lower one may have been missed. Only the nearest neighbours are listed, so longer bonds may be left out.", "In such a compound of Pb, HSE06's gap may be too wide as well as too narrow, and the levels' depths err with it.", "The remaining notes are on the crystal's structure and ground state.", "The gap in r²SCAN is typically 20 to 30% too narrow, by our tests.", "With spin–orbit coupling a gap in r²SCAN is usually too narrow, so it needn't be nearer the real one than the gap without."], "caution": "Some of these results are doubtful; see the notes after them.", "structure": {"cell": {"a": 7.324, "b": 11.988, "c": 11.62, "beta": 91.23}, "sites": [["Pb", "4e", 0.1039, 0.2382, 0.3824], ["Pb", "4e", 0.1226, 0.5901, 0.8925], ["Pb", "4e", 0.1363, 0.5856, 0.3804], ["Pb", "4e", 0.3764, 0.7484, 0.6184], ["Pb", "4e", 0.3772, 0.0618, 0.6156], ["S", "4e", 0.3579, 0.0988, 0.1527], ["O", "4e", 0.1331, 0.7325, 0.4929], ["O", "4e", 0.1319, 0.0841, 0.4902], ["O", "4e", 0.1422, 0.668, 0.2107], ["O", "4e", 0.2025, 0.1757, 0.1259], ["O", "4e", 0.3244, -0.0104, 0.0993], ["O", "4e", 0.3741, 0.0863, 0.2808], ["O", "4e", 0.3904, 0.5946, 0.005], ["O", "4e", 0.4709, 0.6514, 0.3887]], "relaxed_in": "r²SCAN", "starting_structure": "a measured one from the Crystallography Open Database"}, "values": {"host_band_gap_eV": 3.45, "stable_charges": null, "transition_levels": [{"charges": "+4/+2", "above_valence_band_eV": null, "below_conduction_band_eV": null}, {"charges": "+2/0", "above_valence_band_eV": 2.49, "below_conduction_band_eV": 0.95}]}, "ground_state": {"method": "r²SCAN", "program": "our DFT code", "energy_above_hull_meV_per_atom": 0, "magnetic_order": "none"}, "notes_on_the_results": {"notes": ["VASP then ran HSE06 on six of the defect's structures and on the perfect cell, with the atoms held. Those are the states that were stable in r²SCAN or might become so, and the hybrid hasn't tested any other charge. The valence-band top is the perfect cell's highest level, moved by r²SCAN's step from its k-point to the true top, and the gap of 3.4 eV is HSE06's by our DFT code. These values leave out spin–orbit coupling, which narrows the ground state's gap by 0.13 eV.", "The study in r²SCAN has these doubts. At a charge of +4, but for the move of the valence-band top to HSE06's, holes are bound hardly more deeply than in the perfect crystal, if at all, and may lie on the host. So that charge isn't counted. Whether a charge more positive than +2 is stable isn't known, since that turns on an energy that this method can't give. The hybrid ran only on its structures, so a level beside a charge of +4 isn't settled here either.", "As the Fermi level rises through the gap, the defect's charge seems to go from +4 to +2, then 0. (+4/+2) isn't settled, and came out 0.58 eV above the valence-band top and 2.87 eV below the conduction-band bottom. It takes more than one electron at once (negative U), and there the charge +3 lies 0.41 eV higher. (+2/0) lies 2.49 eV above the valence-band top and 0.95 eV below the conduction-band bottom. It takes more than one electron at once (negative U), and there the charge +1 lies 0.25 eV higher. No negative state was found to be stable in the gap.", "Counting from the valence-band top, the study from r²SCAN's energies, in the same gap, has (+4/+2) at 0.55 eV; (+2/0) at 2.41 eV. Not all of that study's levels are settled.", "At a charge of +2, it has 4 O at 2.40 to 2.56 Å. At a charge of 0, it has 4 O at 2.42 to 2.74 Å and 1 Pb at 2.93 Å, and 2 O atoms have moved 0.9 Å away from it. At a charge of +4, it has 4 O at 2.39 to 2.56 Å, and one O atom has moved 1.8 Å away from it.", "No run was made at a negative charge, since the search stops where PBEsol shows no level of the defect's own for more electrons, so such a state isn't ruled out. Not every starting structure settled in the search for a distortion that traps an electron at a charge of +4, so a lower state at a charge of +3 may have been missed.", "The remaining notes are on the crystal's structure and ground state.", "The ground state's band edges weren't searched for again with spin–orbit coupling, so its gap with that may be too wide."], "on_the_method": {"known_error": "This sort of defect wasn't checked systematically, but donors' levels deeper than 0.1 eV were 0.3 eV from measured ones on average, and anion vacancies' 0.5 eV."}}, "run_times": {"this_property": ["Our DFT code, r²SCAN single point, 2 runs (56 atoms): 18 s (8 k-points) and 55 s (40 k-points) on 16 vCPUs (Intel Xeon).", "Our DFT code, HSE06 single point with band energies (56 atoms, 6 k-points, bands at 1 k-point): 5.1 min on 32 vCPUs (Intel Xeon).", "Our DFT code, r²SCAN single point with band energies (56 atoms, 24 k-points, bands at 4 k-points): 36 s on 16 vCPUs (Intel Xeon).", "Our DFT code, r²SCAN DFPT Γ-point phonons, permittivity and Born charges with their ground state (56 atoms, 16 k-points, further k-points of its own for the field's response): 11 min on 16 vCPUs (Intel Xeon).", "pydefect, finite-size charge corrections, 29 runs: 2 to 4 s each on 4 vCPUs, summing to 82 s.", "Its runs, timed or not, include those on the perfect crystal, and the semilocal search for the defect's structures."]}}